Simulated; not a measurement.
{"formula": "MgTe", "space_group": "P6_3mc", "property": "relaxed structure and ground state", "method": {"name": "RPBE", "program": "dft", "in_general": "The crystal is relaxed with density functional theory in a plane-wave PAW code, using RPBE, a GGA functional, with spin. DFT starts from a learned potential's guess (PET-MAD or PET-OMat) where that lies near the starting structure, and from the starting structure too where the guess goes far. A few collinear magnetic orders are tried wherever a moment survives, and the relaxation keeps the starting symmetry unless such an order lowers it. All this is at 0 K, for perfectly ordered crystals, without zero-point energy, spin–orbit coupling, a Hubbard U or long-range dispersion forces.", "caveats": ["Spin–orbit coupling, which is left out, may narrow this gap. In our tests on 257 tellurides, pooled over methods from PBE and r²SCAN to hybrids and G₀W₀, it took 0.2 eV off the gap in the median, and up to 0.6."]}, "structure": {"cell": {"a": 4.661, "c": 7.583}, "sites": [["Mg", "2b", "1/3", "2/3", 0], ["Te", "2b", "1/3", "2/3", 0.3765]], "relaxed_in": "RPBE", "starting_structure": "a measured one from the Crystallography Open Database", "before_relaxation": {"space_group": "P6_3mc", "cell": {"a": 4.54, "c": 7.395}, "sites": [["Mg", "2b", "1/3", "2/3", 0], ["Te", "2b", "1/3", "2/3", 0.37]]}}, "values": {"volume_Å3_per_atom": 35.67, "density_g_per_cm3": 3.54, "formation_energy_eV_per_atom": -0.9, "band_gap_eV": 2.41, "least_direct_gap_eV": 2.41, "magnetic_order": "none"}, "measured": ["Measured at an unlisted temperature: a = 4.540 Å and c = 7.395 Å (Klemm and Wahl, Zeitschrift für anorganische und allgemeine Chemie 266, 289, 1951; COD 1538744). The relaxed volume is 8.1% larger. In the measured cell, the relaxed fractional coordinates put every atom within 0.03 Å of its measured place."], "notes_on_the_results": {"notes": ["Relaxed MgTe: space group P6_3mc, 4 atoms in the primitive cell, 35.67 Å³ per atom, 3.54 g/cm³", "Neighbours: Mg has 4 Te (3 at 2.85 and 1 at 2.86 Å) [MgTe₄ tetrahedron]. Te has 4 Mg (3 at 2.85 and 1 at 2.86 Å).", "Formation energy: −0.900 eV per atom, from hcp Mg (space group P6_3/mmc) and trigonal Te (space group P3_121).", "Magnetism: no moments survive from a start with parallel spins.", "Band gap (RPBE): 2.41 eV, direct, at Γ. Spin–orbit coupling, which is left out, may narrow this gap. In our tests on 257 tellurides, pooled over methods from PBE and r²SCAN to hybrids and G₀W₀, it took 0.2 eV off the gap in the median, and up to 0.6."]}, "run_times": {"this_calculation": ["RPBE single point (4 atoms, 75 k-points, spin-polarised): 5 s on 4 vCPUs (Intel Xeon).", "RPBE relaxation, 3 runs (4 atoms): from 4 s (75 k-points, 5 steps) to 7 s (320 k-points, 4 steps) on 4 vCPUs, summing to 17 s.", "RPBE single point with band energies, 2 runs (4 atoms, 75 k-points): 1 s (bands at 3 k-points) and 4 s (bands at 60 k-points) on 4 vCPUs (AMD EPYC).", "Together these used 1.8 vCPU-minutes."]}}